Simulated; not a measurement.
{"formula": "Ca3Au2Bi", "space_group": "P-3m1", "property": "relaxed structure and formation energy", "method": {"name": "r²SCAN", "program": "our DFT code", "known_error": "On alloys and other crystals with few anions or none in our tests, it missed measured formation enthalpies by 0.05 eV per atom and volumes by 1.5% on average. Its competing phases and elements may have used any of our builds. Put on one zero, their energies agreed within 0.13 meV per atom in nine of ten, but about one magnetic run in fifty ended in another state."}, "notes": ["A learned potential took the relaxation's first steps, and DFT finished it. No distortion of lower symmetry was looked for, except any that an order of spins or orbitals brings, so the crystal may be unstable against one.", "The hull is built from a list of measured and predicted phases of these elements, in the same method. Most of those were relaxed by a learned potential and then loosely by DFT, which in a few left the potential's cell as it was.", "In our tests the cohesive energies of 22 transition metals missed by 0.4 eV per atom on average, and a compound carries its elements' errors in proportion.", "Without spin–orbit coupling, which lowers free atoms of Tl, Pb, Bi and Po, the cohesive energy is too high.", "The states at the Fermi level are averaged over about 0.1 eV.", "A label such as Ca1 counts that element's sites, in the structure's order.", "The formation energy is relative to fcc Ca, fcc Au and rhombohedral Bi.", "Our list of phases has no other structure of this formula, so none was compared."], "structure": {"cell": {"a": 5.167, "c": 13.652}, "sites": [["Ca", "2c", 0, 0, 0.2371], ["Ca", "2d", "1/3", "2/3", 0.0785], ["Ca", "2d", "1/3", "2/3", 0.579], ["Au", "1a", 0, 0, 0], ["Au", "1b", 0, 0, 0.5], ["Au", "2d", "1/3", "2/3", 0.8617], ["Bi", "2d", "1/3", "2/3", 0.3295]], "relaxed_in": "r²SCAN", "before_relaxation": {"source": "a calculated one from the Alexandria database", "space_group": "P-3m1", "cell": {"a": 5.243, "c": 13.434}, "sites": [["Ca", "2c", 0, 0, 0.2385], ["Ca", "2d", "1/3", "2/3", 0.0773], ["Ca", "2d", "1/3", "2/3", 0.5807], ["Au", "1a", 0, 0, 0], ["Au", "1b", 0, 0, 0.5], ["Au", "2d", "1/3", "2/3", 0.8513], ["Bi", "2d", "1/3", "2/3", 0.3292]]}}, "values": {"formation_energy_eV_per_atom": -0.879, "energy_above_hull_meV_per_atom": 57, "cohesive_energy_eV_per_atom": 3.44, "band_gap_eV": 0.0, "states_at_fermi_level_per_eV_per_atom": 0.27, "unenhanced_sommerfeld_coefficient_mJ_per_K2_per_mol_of_atoms": 0.63, "density_g_per_cm3": 7.61, "volume_Å3_per_atom": 26.3, "magnetic_order": "none", "formation_energy_with_spin_orbit_eV_per_atom": -0.863, "band_gap_with_spin_orbit_eV": 0.0, "states_at_fermi_level_with_spin_orbit_per_eV_per_atom": 0.32, "dimensions_of_bonding": 3, "is_polar": false, "nearest_neighbours_Å": {"Ca–Au": 2.96, "Ca–Bi": 3.23}, "neighbours": {"Ca1": "5 Au (1 at 3.24, 3 at 3.27 and 1 at 3.59 Å), 3 Bi at 3.24 Å and 6 Ca (3 at 3.69 and 3 at 3.90 Å)", "Ca2": "7 Au (1 at 2.96, 3 at 3.09 and 3 at 3.17 Å), 1 Bi at 3.43 Å and 6 Ca (3 at 3.67 and 3 at 3.69 Å)", "Ca3": "4 Au (3 at 3.17 and 1 at 3.86 Å), 4 Bi (3 at 3.23 and 1 at 3.41 Å) and 6 Ca (3 at 3.68 and 3 at 3.90 Å)", "Au1": "8 Ca (6 at 3.17 and 2 at 3.24 Å) and 6 Au at 3.53 Å", "Au2": "8 Ca (6 at 3.17 and 2 at 3.59 Å)", "Au3": "8 Ca (7 at 2.96 to 3.27 and 1 at 3.86 Å) and 3 Au at 3.53 Å", "Bi": "8 Ca at 3.23 to 3.43 Å"}, "shortest_distances_of_other_pairs_Å": {"Au–Bi": 3.78}, "lowest_mixture_of_other_formulas": [{"formula": "Ca5AuBi3", "space_group": "Cmc2_1", "share_of_atoms": 0.5, "formation_energy_eV_per_atom": -1.043, "structure_is_from": "our own calculations"}, {"formula": "Ca7Au10", "space_group": "Cmce", "share_of_atoms": 0.315, "formation_energy_eV_per_atom": -0.817, "structure_is_by_analogy": true}, {"formula": "CaAu", "space_group": "P2_1/m", "share_of_atoms": 0.185, "formation_energy_eV_per_atom": -0.853, "structure_is_by_analogy": true}], "energy_above_that_mixture_meV_per_atom": 57}, "notes_on_the_results": {"notes": ["The values with spin–orbit coupling rest on a further run, with no atom moved. All the others leave it out. In our tests on six compounds, our DFT code and VASP differed by 0.01 eV per atom on average in the coupling's effect on the formation energy. The coupling's change in the states at the Fermi level is only rough, above all near a band's edge, since its tetrahedra aren't corrected for the bands' curvature.", "No lower state came from starting with parallel spins.", "Its electrons could fill whole bands, but these overlap the next by at least 0.72 eV."]}, "run_times": {"relaxation_and_ground_state": ["The learned potential PET-MAD, first guess at the structure, which DFT may not use (12 atoms): 8 s on 4 vCPUs (Intel Xeon).", "Our DFT code, r²SCAN single point, 4 runs (12 atoms): from 12 s (144 k-points, light settings) to 22 s (144 k-points, spin-polarised, light settings) on 4 vCPUs (AMD EPYC), summing to 64 s.", "Our DFT code, r²SCAN single point (12 atoms, 400 k-points): 10 s on 16 vCPUs (AMD EPYC).", "Our DFT code, r²SCAN relaxation (12 atoms, 144 k-points, 6 steps): 18 s on 16 vCPUs (Intel Xeon).", "Our DFT code, r²SCAN single point with band energies (12 atoms, 144 k-points, bands at 122 k-points): 17 s on 16 vCPUs (AMD EPYC).", "Our DFT code, r²SCAN single point with density of states (12 atoms, 72 k-points, 576-point k-mesh for the density of states): 9 s on 16 vCPUs (AMD EPYC).", "Our DFT code, r²SCAN+SOC single point with density of states (12 atoms, 72 k-points, 576-point k-mesh for the density of states): 29 s on 16 vCPUs (AMD EPYC).", "Together these used 27 vCPU-minutes."]}}